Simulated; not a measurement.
{"fragment": "CH3N(CH2)CHCHNCH3", "formula": "C5H10N2", "face": "CoSi(100)", "about": "Part of a network of reactions for the thermal atomic layer deposition of CoSi on itself. The slab was cut from the crystal at rev-vdW-DF2's lattice (a = 4.419 Å), and is 7.5 Å thick, with its lowest 50% of atoms held and Co and Si outermost. In rev-vdW-DF2 it had the lowest surface energy, by only 1 to 3%, of 29 endings of 6 low-index faces that aren't polar, each in its smallest cell, at chemical potentials midway between those of the film's equilibria with its two neighbouring solids. In rev-vdW-DF2's tests of this slab with Cl, CO and an adatom, a finer k-mesh than the energies' moved an energy of adsorption by up to 0.008 eV (0.5%), a wider cell (where the site was the same) by 0.005 eV (0.3%), and more held layers by 0.01 eV (0.7%), where the percentages are of those energies' mean size. The clean slab has no moment in rev-vdW-DF2, but r²SCAN+rVV10 has a magnetic state that is 20 meV an atom lower, which isn't used.", "method": "Plane-wave PAW DFT. rev-vdW-DF2 made the structures and vibrations, from starts that learned potentials proposed, and r²SCAN+rVV10, optB88-vdW and RPBE are single points on those structures. optB88-vdW is close kin to rev-vdW-DF2, so their agreement shows little, and RPBE has no dispersion, so it binds large fragments too weakly. A star marks what is adsorbed. Each fragment is alone in its cell on a clean face, where a film that grows is crowded and rough. Energies are electronic, with no zero-point energy unless they say so. The slab is Co48Si48, with its lowest 48 atoms held, in a cell of 1.17 nm² by 25 Å, with a dipole correction. Its k-mesh is 2×2 shifted for structures and 3×3 for energies, which are extrapolated from a Gaussian smearing of 0.2 eV. Each energy had a search for lower electronic states. rev-vdW-DF2's also tested for a magnet, and the other methods have spin only where it found one. Free molecules and solids were relaxed in rev-vdW-DF2 too, in cells and meshes of their own, and each method has one cutoff for them and the slab. Atoms count as bonded within 1.22 times the sum of their covalent radii plus 0.1 Å, and hollows of different stacking aren't told apart. Wavenumbers are with the slab held still, so by the reduced mass the stretch of a bond to one of its atoms is too low, by up to about half where that atom is much the lighter.", "search": "The learned potential PET-MAD relaxed 112 starts, which were made by docking it at random sites. It then tried 96 changes to the lowest. Another learned potential relaxed 144 more starts. DFT relaxed 4 of the proposed structures.", "known_errors": ["Against 9 binding energies of H, O and small molecules on Ru, Rh and Ir, derived from measurements, the mean absolute error was 0.33 eV (29% of the mean size) in rev-vdW-DF2, 0.49 (43%) in r²SCAN+rVV10, 0.33 (29%) in optB88-vdW and 0.29 (25%) in RPBE. In rev-vdW-DF2, all of them were too strong. RPBE's error is mostly that of NH₃ and two alkanes, which it binds too weakly or not at all. In rev-vdW-DF2, 7 differences between them of over 0.2 eV (0.61 on average) were 25% off, and 100% had the right sign. So rev-vdW-DF2 missed our pass mark (0.2 eV and 25%, with differences under 50% off and 85% right in sign). Trends between faces are barely tested. No measured case had a halogen, a precursor or a large ligand, or was on Mo or a compound.", "A random 75 early fragments were searched again, about three times as hard and from another seed. In rev-vdW-DF2 that found a state over 0.1 eV lower (3% of a mean formation energy) in 6 of them, by at most 0.8 eV. The larger ones among them had had about 50 to 65 starts on PET-MAD, where later ones have 112."], "first_starts_that_became_something_else_on_PET-MAD": {"cyclo[CH(CHNCH3)CH2N(CH3)]*": 1, "cyclo[CCH(NCH3)CH2N(CH3)]* + H*": 1, "cyclo[CH2N(CH3)CHCHN(CH3)]*": 1}, "formation_energy_eV": {"reaction": "5 CH4(g) + 2 NH3(g) → CH3N(CH2)CHCHNCH3* + 8 H2(g)", "rev-vdW-DF2": 4.4, "r²SCAN+rVV10": 4.97, "optB88-vdW": 4.33, "RPBE": 7.02, "range": "2.69 eV, 52% of their mean size (0.64 eV without RPBE)", "signs": "agree"}, "in_rev-vdW-DF2": {"bonded": "C to 1 Co; N to 1 Co (×2); C to 1 Si", "bonds_to_the_slab_Å": {"C1–Co(s)": [1.97], "N4–Co(s)": [2.06], "C9–Si(s)": [1.93], "N13–Co(s)": [1.96]}, "own_bonds_Å": {"C1–N4": 1.41, "N4–C5": 1.47, "N4–C9": 1.49, "C9–C11": 1.48, "C11–N13": 1.3, "N13–C14": 1.47}, "bader_charge_e": -0.61, "bader_charges_e": {"C1": 0.21, "N4": -1.02, "C5": 0.32, "C9": -0.26, "C11": 0.6, "N13": -1.09, "C14": 0.31}, "work_function_eV": {"clean": 4.79, "with_it": 3.5}, "d_band_centre_of_the_bonded_atoms_when_clean_eV": -1.05, "largest_move_of_a_slab_atom_Å": 0.2, "poses_and_their_eV_above_it_on_the_structures_mesh": [["C to 1 Co; N to 1 Co (×2); C to 1 Si", 0.0], ["C to 1 Co; C to 1 Si; N to 1 Co", 0.22], ["C to 1 Co (×2); N to 1 Co and 1 Si", 0.22], ["C to 1 Si; N to 1 Co; C to 1 Co (×2); N to 1 Co and 1 Si", 0.34]], "structure_Å": "C1 0.00 0.00 1.92; H2 -0.47 0.84 2.44; H3 1.09 -0.07 2.04; N4 -0.71 -1.21 2.00; C5 -1.93 -1.28 2.83; H6 -1.66 -1.54 3.86; H7 -2.61 -2.03 2.42; H8 -2.43 -0.30 2.80; C9 0.03 -2.50 1.86; H10 -0.65 -3.31 2.18; C11 1.33 -2.60 2.56; H12 1.44 -2.23 3.60; N13 2.36 -3.11 1.97; C14 3.60 -3.22 2.75; H15 3.91 -4.27 2.78; H16 3.46 -2.83 3.77; H17 4.39 -2.66 2.24; Co(s) -0.72 -0.38 0.12; Si(s) 0.33 -2.67 -0.04; Co(s) 2.47 -3.61 0.08"}, "run_times": ["a search for a fragment's poses with the learned potential PET-MAD (113 atoms): 1,170 s on 16 vCPUs (AMD EPYC).", "relaxations with a learned potential, and not DFT (113 atoms): 28 s on one shared H100.", "rev-vdW-DF2 relaxation of a slab, 5 runs (96 to 113 atoms): 26 to 252 s each on 16 vCPUs (AMD EPYC).", "rev-vdW-DF2 single point on a slab, with a search for lower electronic states, 3 runs (96 to 113 atoms): 18 to 701 s each on 16 vCPUs (AMD EPYC).", "r²SCAN+rVV10 single point on a slab, with a search for lower electronic states, 2 runs (96 to 113 atoms): 173 to 315 s each on 16 vCPUs (AMD EPYC).", "optB88-vdW single point on a slab, with a search for lower electronic states, 2 runs (96 to 113 atoms): 42 to 89 s each on 16 vCPUs (AMD EPYC).", "RPBE single point on a slab, with a search for lower electronic states, 2 runs (96 to 113 atoms): 36 to 73 s each on 16 vCPUs (AMD EPYC).", "rev-vdW-DF2 force constants of an adsorbate by finite differences in the DFT code, 3 runs (113 atoms): 674 to 940 s each on 16 vCPUs (AMD EPYC)."]}